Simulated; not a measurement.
{"formula": "Pb2Mn3(HPO4)2(PO4)2", "space_group": "P2_1/c", "property": "band gap", "method": {"name": "HSE06, without phonons or spin–orbit coupling, but for the values that name the coupling", "program": "dft", "known_error": "In our tests on 44 magnetic insulators of 3d metals, HSE06 missed the measured gap, mostly an edge of absorption, by 0.7 eV on average, and was usually too wide."}, "notes": ["HSE06's band edges were sought on its k-mesh, at points where the ground state's bands lie at or near their edges, and where its own levels pointed to a narrower gap. So a place that symmetry doesn't fix is usually taken from those bands, and is only rough.", "Excitations within a partly filled d shell can absorb light far below this gap.", "That is with the moments along c, and is only an estimate, since a magnet's band edges may be other states in the two methods.", "Coordinates of k are in the reciprocal axes of the conventional cell.", "The remaining notes are on the crystal's structure and ground state.", "r²SCAN+U can choose the wrong magnetic order, or give one to a crystal that really has none."], "caution": "The crystal's structure or ground state is in some doubt; see the notes after the results.", "values": {"band_gap_eV": 4.76, "gap_type": "indirect, but nearly direct", "valence_top_at": "zone-boundary point k = (0.5, 0.5, 0)", "conduction_bottom_at": "near k = (0.5, 0.11, 0)", "least_direct_gap_eV": 4.78, "least_direct_gap_at": "near k = (0.5, 0.11, 0)", "band_gap_with_spin_orbit_eV": 4.18, "sizes_of_the_largest_moments_within_atomic_spheres_μB": {"Mn": 4.29}}, "structure": {"cell": {"a": 7.949, "b": 8.927, "c": 9.6, "beta": 100.9}, "sites": [["Pb", "4e", 0.4085, 0.0253, 0.2532], ["Mn", "2a", 0, 0, 0], ["Mn", "4e", 0.1063, 0.6377, 0.0923], ["H", "4e", 0.3976, 0.1722, 0.9285], ["P", "4e", 0.1414, 0.2051, 0.7314], ["P", "4e", 0.3418, 0.7047, 0.4338], ["O", "4e", 0.0489, 0.181, 0.8566], ["O", "4e", 0.0748, 0.0975, 0.6081], ["O", "4e", 0.1144, 0.1299, 0.1825], ["O", "4e", 0.2499, 0.6073, 0.5283], ["O", "4e", 0.2932, 0.6701, 0.2764], ["O", "4e", 0.317, 0.6307, 0.9706], ["O", "4e", 0.3377, 0.186, 0.7821], ["O", "4e", 0.4604, 0.1654, 0.0347]], "relaxed_in": "r²SCAN+U (U = 1.7 eV on Mn)", "starting_structure": "a measured one from the Crystallography Open Database"}, "ground_state": {"method": "r²SCAN+U", "program": "dft", "energy_above_hull_meV_per_atom": 0, "band_gap_eV": 3.81, "band_gap_with_spin_orbit_eV": 3.23, "magnetic_order": "antiferromagnetic"}, "notes_on_the_results": {"notes": ["At their nearest, the two edges' k-points lie 0.27 Å⁻¹ apart.", "The gap with spin–orbit coupling is HSE06's, less the 0.58 eV that the coupling takes from the gap in r²SCAN+U on this structure.", "The remaining notes are on the crystal's structure and ground state.", "In rougher runs, whose k-points may differ, another magnetic order lies only 2.8 meV per Mn above the one that is given, and has a gap in r²SCAN+U that is about 0.4 eV narrower.", "The ground state's band edges weren't searched for again with spin–orbit coupling, so its gap with that may be too wide."]}, "run_times": {"this_property": ["HSE06 single point with band energies (54 atoms, 12 k-points, bands at 7 k-points, spin-polarised): 92 s on 32 vCPUs (AMD EPYC)."]}}